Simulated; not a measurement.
{"material": "amorphous Hf₇₆Y₁₈La₆ oxynitride with 24% N", "nominal_atomic_percent": {"Hf": 28.37, "La": 2.24, "N": 15.04, "O": 47.63, "Y": 6.72}, "how_its_cells_were_made": "The learned potential PET-MAD-S 1.6 cooled 6 melts of about 100 atoms (starting temperature 4300 to 4500 K) at 95 to 300 K/ps, with its pressure corrected to DFT's, to 45% of their starting temperature, and then to 300 K in a few ps. VASP, in r²SCAN+rVV10 without spin, then relaxed each glass's atoms and volume at 0 K. Springs kept the hot anions from pairing. So fast a quench leaves more disorder than a real glass has, and the composition may really crystallise or unmix.", "cell": "Number 1 of 6. One cell's values scatter about the glass's.", "atoms_in_the_cell": {"Hf": 28, "La": 2, "N": 15, "O": 47, "Y": 7}, "structure": {"method": "A learned potential's quench, last relaxed in r²SCAN+rVV10 by our DFT code.", "cubic_cell_side_angstrom": 10.814, "positions_angstrom": {"Hf": [[9.96, 2.44, 5.15], [7.31, 2.42, 7.21], [7.3, 4.09, 10.27], [9.86, 4.28, 8.3], [7.91, 10.1, 7.43], [6.98, 6.51, 8.23], [4.54, 4.61, 0.96], [8.91, 1.08, 10.67], [7.15, 6.78, 2.29], [10.12, 4.53, 1.13], [10.19, 7.57, 7.73], [4.97, 2.02, 3.84], [3.25, 7.24, 2.71], [2.07, 3.3, 6.44], [3.04, 10.27, 1.93], [3.31, 7.46, 7.41], [9.06, 5.3, 5.17], [1.55, 2.81, 10.39], [8.37, 8.14, 4.94], [5.03, 9.14, 5.0], [7.52, 3.27, 2.56], [0.49, 1.02, 1.86], [10.47, 1.13, 7.96], [4.36, 4.41, 8.46], [1.36, 6.17, 5.4], [5.83, 9.65, 1.62], [4.63, 7.61, 10.23], [4.49, 0.79, 7.02]], "La": [[1.05, 9.8, 5.55], [4.78, 1.37, 10.55]], "N": [[2.93, 5.2, 6.64], [8.74, 2.85, 0.82], [2.28, 0.92, 0.64], [7.54, 6.35, 4.23], [3.45, 3.58, 10.29], [4.33, 8.91, 3.06], [8.78, 3.71, 6.5], [8.8, 1.0, 6.54], [4.34, 9.6, 0.28], [0.58, 4.1, 5.09], [0.72, 3.1, 1.48], [1.34, 7.74, 6.87], [8.5, 5.44, 9.24], [5.74, 5.51, 10.07], [9.92, 10.52, 1.14]], "O": [[6.87, 9.15, 5.92], [6.28, 0.46, 7.88], [0.58, 5.99, 1.74], [1.95, 8.5, 1.42], [3.33, 6.07, 9.01], [6.47, 7.98, 0.59], [0.7, 1.52, 6.1], [8.77, 2.54, 8.95], [10.25, 6.84, 4.66], [1.56, 10.79, 3.21], [4.64, 0.3, 4.95], [10.67, 5.67, 7.13], [3.42, 6.42, 0.79], [0.27, 4.64, 10.15], [3.88, 3.27, 2.34], [6.08, 3.26, 0.95], [7.29, 10.8, 0.67], [5.16, 6.12, 2.54], [3.69, 9.58, 6.59], [10.06, 1.37, 3.48], [3.69, 2.65, 7.53], [9.55, 9.06, 6.53], [8.38, 6.74, 6.66], [2.8, 8.27, 9.34], [6.02, 3.8, 3.79], [10.66, 7.89, 9.69], [7.05, 8.94, 3.31], [9.01, 10.64, 9.06], [1.75, 7.84, 4.08], [9.11, 3.89, 3.65], [5.84, 5.2, 7.14], [0.77, 10.38, 7.9], [7.96, 5.16, 1.44], [8.93, 7.67, 1.68], [9.75, 9.34, 4.01], [6.15, 3.01, 8.92], [5.79, 2.27, 5.97], [3.2, 2.69, 4.82], [4.41, 7.33, 5.56], [4.77, 0.65, 2.21], [5.34, 7.78, 8.38], [7.04, 1.49, 3.31], [0.13, 1.3, 10.02], [0.81, 2.98, 8.22], [3.55, 0.47, 8.79], [8.02, 8.3, 8.61], [2.86, 5.59, 3.9]], "Y": [[8.5, 10.72, 2.93], [1.99, 3.75, 3.23], [1.55, 6.62, 10.42], [8.75, 8.75, 10.64], [4.94, 5.26, 5.04], [0.06, 8.06, 2.59], [1.96, 10.17, 9.7]]}}, "density": {"method": "The volume that VASP's r²SCAN+rVV10 gave after the learned potential's quench.", "known_error": "It was 4% from the measured density (root mean square) in 45 oxide glasses and dense films.", "g_per_cm3": 9.01}, "thermal_conductivity": {"method": "Calculated by the harmonic theory of Allen and Feldman, in r²SCAN+rVV10 without spin, by our plane-wave PAW DFT code. That relaxed the cell's atoms again at its volume, to 0.003 eV/Å, and found its force constants by perturbation theory, at 500 eV and Γ. They were interpolated to 4×4×4 wavevectors, with the long-ranged forces of the Born charges. A mode's diffusivity sums its couplings to the others by the heat flux, and we gave that sum's delta function a Gaussian's standard deviation of 1.1 meV, which is four spacings of the lower half of the modes. The modes have Bose–Einstein statistics, and the structure is frozen at every temperature. Anharmonicity, the long free paths of sound waves, any electrons' heat and a film's interfaces are left out.", "known_error": "It usually reads low, and it failed its check on films. For about 55 bulk oxide glasses at room temperature, it gave a median 0.8 of the measured value, and 0.65 to 1.1 for eight in ten. About a quarter of those were measured as diffusivities, which we multiplied by our own heat capacities. For 19 oxide and nitride films the median was 0.8 too, but that range was 0.5 to 1.6, and it predicted the changes between one laboratory's films no better than assuming none. In–Zn and In–Ga–Zn oxides read 0.45 to 0.75, and no oxide of Hf or Zr could be checked. Other temperatures are nearly unchecked, and the cold values can be much lower still, as Si₃N₄'s was at 100 K.", "at_300_k_w_per_m_k": 0.857, "along_x_y_and_z_at_300_k_w_per_m_k": [0.866, 0.851, 0.853], "by_temperature_w_per_m_k": {"100 K": 0.43, "150 K": 0.588, "200 K": 0.709, "250 K": 0.795, "300 K": 0.857, "400 K": 0.932, "500 K": 0.974, "600 K": 0.998}}, "dielectric_response": {"method": "Perturbation theory in r²SCAN+rVV10 by our DFT code, on a shifted 2×2×2 mesh, with the ions' part from the harmonic modes at Γ. One soft mode can dominate that part in a cell.", "known_error": "These weren't themselves checked against measurements. In 356 oxide cells both constants were a median 2% above those of a method in VASP, whose static constant erred by about 25% against measured oxides. That one was 1.6 to 1.8 times too high for five of nine films with much La or Zr, and only 0.4 to 0.6 of the four highest measured constants, those of Nb₂O₅, SrTa₂O₆, LaLuO₃ and a bismuth borate.", "electronic_dielectric_constant": 5.18, "static_dielectric_constant": 26.2, "mean_born_charges_e": {"Hf": 4.87, "La": 4.29, "N": -3.22, "O": -2.65, "Y": 3.96}}, "notes_on_the_results": {"remarks": ["2 of the 6 melts showed Bragg peaks at first, and ended amorphous only when cooled again, faster."]}, "run_times": ["r²SCAN+rVV10 relaxation, perturbation theory with a field and Allen–Feldman sums in our DFT code (99 atoms): 707 s on 16 vCPUs (AMD EPYC)."]}